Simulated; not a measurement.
{"formula": "Sb2(SO4)3", "space_group": "P2_1/c", "property": "electric field gradients and quadrupole couplings", "method": {"name": "r²SCAN", "program": "dft", "known_error": "In our tests on 74 crystals, 83 quadrupole couplings of various elements lay typically 10% from the measured ones, and within 25% four times in five, though small ones can be far off."}, "notes": ["The gradients are for atoms at rest. Vzz is the tensor's principal value of largest size. A coupling is the size of eQVzz/h, for the isotope's tabulated quadrupole moment Q (Stone, IAEA, INDC(NDS)-0833, 2021). A site's number counts its element's sites in the structure's order.", "Spin–orbit coupling is left out, which can move the gradients at and beside Sb. In our tests it moved some heavy elements' by next to nothing, and Bi's in Bi₂Se₃ by over half.", "The remaining notes are on the crystal's structure and ground state.", "The gap in r²SCAN is typically 20 to 30% too narrow, by our tests.", "With spin–orbit coupling a gap in r²SCAN is usually too narrow, so it needn't be nearer the real one than the gap without."], "caution": "The crystal's structure or ground state is in some doubt; see the notes after the results.", "structure": {"cell": {"a": 13.169, "b": 4.822, "c": 17.804, "beta": 126.43}, "sites": [["Sb", "4e", 0.1223, 0.1969, 0.4429], ["Sb", "4e", 0.3487, 0.0552, 0.7793], ["S", "4e", 0.1625, 0.6297, 0.6091], ["S", "4e", 0.1779, 0.6759, 0.3306], ["S", "4e", 0.4419, 0.0574, 0.6123], ["O", "4e", 0.0524, 0.5058, 0.5981], ["O", "4e", 0.0948, 0.5537, 0.2387], ["O", "4e", 0.1551, 0.5606, 0.3989], ["O", "4e", 0.1361, 0.5912, 0.0705], ["O", "4e", 0.1702, 0.5248, 0.8338], ["O", "4e", 0.2072, 0.057, 0.0666], ["O", "4e", 0.2712, 0.641, 0.7112], ["O", "4e", 0.3128, 0.5882, 0.3714], ["O", "4e", 0.3184, 0.0663, 0.5193], ["O", "4e", 0.4339, 0.5474, 0.1851], ["O", "4e", 0.4701, 0.1115, 0.3938], ["O", "4e", 0.4849, 0.1422, 0.1313]], "relaxed_in": "r²SCAN", "starting_structure": "a calculated one from the Open Quantum Materials Database"}, "values": {"sites": {"Sb1": {"Vzz_1e21_V_per_m2": -19.1, "asymmetry": 0.2, "Vzz_axis": "at 36° to its shortest bond (to O)", "isotope": "121Sb", "quadrupole_coupling_size_MHz": 251, "highest_NQR_line_MHz": 74.8}, "Sb2": {"Vzz_1e21_V_per_m2": -29.6, "asymmetry": 0.11, "Vzz_axis": "at 38° to its shortest bond (to O)", "isotope": "121Sb", "quadrupole_coupling_size_MHz": 389, "highest_NQR_line_MHz": 116}, "S1": {"Vzz_1e21_V_per_m2": -2.31, "asymmetry": 0.67, "isotope": "33S", "quadrupole_coupling_size_MHz": 3.88, "highest_NQR_line_MHz": 2.08}, "S2": {"Vzz_1e21_V_per_m2": -4.71, "asymmetry": 0.66, "isotope": "33S", "quadrupole_coupling_size_MHz": 7.91, "highest_NQR_line_MHz": 4.23}, "S3": {"Vzz_1e21_V_per_m2": 3.06, "asymmetry": 0.56, "isotope": "33S", "quadrupole_coupling_size_MHz": 5.14, "highest_NQR_line_MHz": 2.7}, "O1": {"Vzz_1e21_V_per_m2": 13.3, "asymmetry": 0.27, "isotope": "17O", "quadrupole_coupling_size_MHz": 8.25, "highest_NQR_line_MHz": 2.44}, "O2": {"Vzz_1e21_V_per_m2": 12.9, "asymmetry": 0.08, "isotope": "17O", "quadrupole_coupling_size_MHz": 7.96, "highest_NQR_line_MHz": 2.38}, "O3": {"Vzz_1e21_V_per_m2": 15.8, "asymmetry": 0.25, "isotope": "17O", "quadrupole_coupling_size_MHz": 9.77, "highest_NQR_line_MHz": 2.9}, "O4": {"Vzz_1e21_V_per_m2": 13.2, "asymmetry": 0.16, "isotope": "17O", "quadrupole_coupling_size_MHz": 8.15, "highest_NQR_line_MHz": 2.43}, "O5": {"Vzz_1e21_V_per_m2": 13.3, "asymmetry": 0.26, "isotope": "17O", "quadrupole_coupling_size_MHz": 8.21, "highest_NQR_line_MHz": 2.43}, "O6": {"Vzz_1e21_V_per_m2": 15.4, "asymmetry": 0.29, "isotope": "17O", "quadrupole_coupling_size_MHz": 9.53, "highest_NQR_line_MHz": 2.81}, "O7": {"Vzz_1e21_V_per_m2": 14.2, "asymmetry": 0.4, "isotope": "17O", "quadrupole_coupling_size_MHz": 8.77, "highest_NQR_line_MHz": 2.56}, "O8": {"Vzz_1e21_V_per_m2": 14.2, "asymmetry": 0.48, "isotope": "17O", "quadrupole_coupling_size_MHz": 8.81, "highest_NQR_line_MHz": 2.54}, "O9": {"Vzz_1e21_V_per_m2": 15.5, "asymmetry": 0.14, "isotope": "17O", "quadrupole_coupling_size_MHz": 9.58, "highest_NQR_line_MHz": 2.86}, "O10": {"Vzz_1e21_V_per_m2": 13.3, "asymmetry": 0.09, "isotope": "17O", "quadrupole_coupling_size_MHz": 8.23, "highest_NQR_line_MHz": 2.47}, "O11": {"Vzz_1e21_V_per_m2": 13.8, "asymmetry": 0.25, "isotope": "17O", "quadrupole_coupling_size_MHz": 8.54, "highest_NQR_line_MHz": 2.53}, "O12": {"Vzz_1e21_V_per_m2": 15.8, "asymmetry": 0.39, "isotope": "17O", "quadrupole_coupling_size_MHz": 9.79, "highest_NQR_line_MHz": 2.86}}}, "ground_state": {"method": "r²SCAN", "program": "dft", "energy_above_hull_meV_per_atom": 0, "magnetic_order": "none"}, "notes_on_the_results": {"notes": ["By Löwdin's projections, Sb1's p orbital along the axis of Vzz holds 0.58 electrons, and the two across it 0.46 each on average; Sb2's p orbital along the axis of Vzz holds 0.66 electrons, and the two across it 0.45 each on average. These counts move charge from anions to cations, so they compare only between sites with like neighbours, and to about 0.03 electron. In our tests such counts followed large changes of a gradient, but not always those of about 10%.", "The remaining notes are on the crystal's structure and ground state.", "The ground state's band edges weren't searched for again with spin–orbit coupling, so its gap with that may be too wide."]}, "run_times": {"this_property": ["r²SCAN single point with electric field gradients (68 atoms, 48 k-points): 38 s on 16 vCPUs (AMD EPYC).", "r²SCAN single point (68 atoms, 48 k-points): 42 s on 16 vCPUs (AMD EPYC).", "Together these used 21 vCPU-minutes."]}}